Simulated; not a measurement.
{"formula": "Fe2Co3Ge", "space_group": "P-3m1", "property": "Bader charges", "method": {"name": "r²SCAN, with Bader's analysis of the density", "program": "our DFT code", "known_error": "In our tests on over 100 crystals, our DFT code's and VASP's mean charges of an element differed by 0.01 e in the median, and by about 0.3 e at most, in perchlorates, where our DFT code's match a calculation with all the electrons."}, "notes": ["A Bader charge is not an oxidation state: in a salt it's usually smaller, and in an alloy it also counts how the atoms share the space.", "Our own script averages the atoms' charges, and gives any maximum of the density on a bond between two like atoms of a non-metal or metalloid to those atoms.", "Electrons between the atoms, as in an electride, count as an atom's unless the density has a maximum there.", "The remaining notes are on the crystal's structure and ground state.", "r²SCAN puts the magnetic metals Cr, Fe and Co too low in energy beside many of their compounds, so one that has been made can seem unstable, most of all where that element is among its competing phases.", "r²SCAN can give a metal moments that are too large, or that the real one lacks, and can choose the wrong order."], "values": {"mean_charges_e": {"Fe": 0.37, "Co": -0.19, "Ge": -0.17}, "mean_basin_volumes_Å3": {"Fe": 10.6, "Co": 11.6, "Ge": 13.7}}, "structure": {"cell": {"a": 4.026, "c": 4.959}, "sites": [["Fe", "2d", "1/3", "2/3", 0.1686], ["Co", "1a", 0, 0, 0], ["Co", "2d", "1/3", "2/3", 0.673], ["Ge", "1b", 0, 0, 0.5]], "relaxed_in": "r²SCAN", "starting_structure": "a calculated one from the Alexandria database"}, "ground_state": {"method": "r²SCAN", "program": "our DFT code", "energy_above_hull_meV_per_atom": 5, "magnetic_order": "ferromagnetic"}, "run_times": {"this_property": ["Our DFT code, r²SCAN single point with Bader charges (6 atoms, 1,152 k-points, spin-polarised): 56 s on 4 vCPUs (AMD EPYC)."]}}